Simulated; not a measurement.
{"formula": "K4NiAs2", "space_group": "R-3m", "property": "relaxed structure and formation energy", "method": {"name": "r²SCAN+rVV10", "program": "dft"}, "notes": ["A learned potential took the relaxation's first steps, and DFT finished it. No distortion of lower symmetry was looked for, except any that an order of spins or orbitals brings, so the crystal may be unstable against one.", "The hull is built from a list of measured and predicted phases of these elements, in the same method. Most of those were relaxed by a learned potential and then loosely by DFT, which in a few left the potential's cell as it was.", "In our tests the cohesive energies of 22 transition metals missed by 0.4 eV per atom on average, and a compound carries its elements' errors in proportion.", "A label such as K1 counts that element's sites, in the structure's order.", "The formation energy is relative to bcc K, ferromagnetic fcc Ni and grey As.", "Our list of phases has no other structure of this formula, so none was compared.", "Its gap is called direct or indirect in the zone of the magnetic cell, which is twice as large as the crystal's primitive cell and folds its bands.", "Without a U, the gap in r²SCAN+rVV10 of a compound with moments on an open d shell can be several times too narrow.", "r²SCAN+rVV10 can choose the wrong magnetic order, or give one to a crystal that really has none."], "caution": "Some of these results are doubtful; see the notes after them.", "structure": {"cell": {"a": 5.592, "c": 26.607}, "sites": [["K", "6c", 0, 0, 0.2094], ["K", "6c", 0, 0, 0.3725], ["Ni", "3a", 0, 0, 0], ["As", "6c", 0, 0, 0.083]], "relaxed_in": "r²SCAN+rVV10", "before_relaxation": {"source": "a calculated one from the Alexandria database", "space_group": "R-3m", "cell": {"a": 5.69, "c": 26.961}, "sites": [["K", "6c", 0, 0, 0.2095], ["K", "6c", 0, 0, 0.3727], ["Ni", "3a", 0, 0, 0], ["As", "6c", 0, 0, 0.0828]]}}, "values": {"formation_energy_eV_per_atom": -0.422, "energy_above_hull_meV_per_atom": 33, "cohesive_energy_eV_per_atom": 2.53, "band_gap_eV": 0.78, "gap_is_direct": false, "least_direct_gap_eV": 0.9, "density_g_per_cm3": 2.52, "volume_Å3_per_atom": 34.31, "magnetic_order": "antiferromagnetic", "kind_of_order_is_decided_in_this_method": true, "net_moment_μB_per_formula_unit": 0.0, "dimensions_of_bonding": 3, "is_polar": false, "nearest_neighbours_Å": {"Ni–As": 2.21, "K–As": 3.36, "K–Ni": 3.39}, "neighbours": {"K1": "4 As (1 at 3.36 and 3 at 3.41 Å) and 7 K (3 at 3.94, 3 at 3.95 and 1 at 4.34 Å) [KAs₄ tetrahedron]", "K2": "3 Ni at 3.39 Å, 3 As at 3.43 Å and 7 K (3 at 3.84, 3 at 3.94 and 1 at 4.34 Å)", "Ni": "2 As at 2.21 Å (180° apart) and 6 K at 3.39 Å", "As": "1 Ni at 2.21 Å and 7 K (1 at 3.36, 3 at 3.41 and 3 at 3.43 Å) [AsNiK₇ cube]"}, "lowest_mixture_of_other_formulas": [{"formula": "K3As", "space_group": "P6_3/mmc", "share_of_atoms": 0.571, "formation_energy_eV_per_atom": -0.468, "structure_is_from": "the Materials Project"}, {"formula": "K2NiAs2", "space_group": "Cmcm", "share_of_atoms": 0.357, "formation_energy_eV_per_atom": -0.525, "structure_is_from": "the Materials Project"}, {"formula": "Ni", "share_of_atoms": 0.071}], "energy_above_that_mixture_meV_per_atom": 33}, "notes_on_the_results": {"notes": ["The relaxed crystal is itself among the listed phases, one from Alexandria.", "A non-collinear magnetic order, of which none was calculated, is likely to be lower."], "on_the_method": {"known_error": "On compounds with a large volume per atom in our tests, it missed measured formation enthalpies by 0.06 eV per atom and volumes by 1.7% on average. Its competing phases and elements may have used any of our builds. Put on one zero, their energies agreed within 0.13 meV per atom in nine of ten, but about one magnetic run in fifty ended in another state."}}, "run_times": {"relaxation_and_ground_state": ["The learned potential PET-OMat, first guess at the structure, which DFT may not use (7 atoms): 9 s on 4 vCPUs (Intel Xeon).", "r²SCAN+rVV10 single point, 9 runs: from 8 s (7 atoms, 49 k-points, light settings) to 45 s (7 atoms, 200 k-points, spin-polarised) on 4 vCPUs (Intel Xeon), summing to 3.2 min.", "r²SCAN+rVV10 single point, 3 runs (14 atoms, spin-polarised): from 11 s (64 k-points, light settings) to 32 s (80 k-points) on 16 vCPUs (Intel Xeon), summing to 58 s.", "r²SCAN+rVV10 relaxation (7 atoms, 108 k-points, spin-polarised, 6 steps): 17 s on 16 vCPUs (Intel Xeon).", "r²SCAN+rVV10 single point with band energies, 3 runs (14 atoms, 80 k-points, spin-polarised): from 32 s (bands at 10 k-points) to 66 s (bands at 109 k-points) on 16 vCPUs (Intel Xeon), summing to 2.4 min.", "Together these used 72 vCPU-minutes."]}}